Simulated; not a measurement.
{"formula": "Y3Au2Ga3", "space_group": "Cmcm", "property": "plasma frequency and Fermi velocity", "method": {"name": "r²SCAN", "program": "The DFT code and BoltzTraP2 26.3.1", "known_error": "In our tests on 28 metals, its plasma frequencies missed the measured ones by 13% in the median and were mostly too high, most of all in the magnets Fe and FeSn, at 1.7 and 2.6 times the measured."}, "notes": ["BoltzTraP2 interpolated the bands from 303 irreducible k-points. The sums over the Fermi surface are at 300 K, without spin–orbit coupling. The plasma frequency is Drude's, unscreened. All electrons are taken to have one mean free path λ, which isn't calculated. Correlations that make electrons heavier are left out."], "structure": {"cell": {"a": 4.409, "b": 10.595, "c": 14.665}, "sites": [["Y", "4c", 0, 0.136, 0.25], ["Y", "8f", 0, 0.4067, 0.1089], ["Au", "8f", 0, 0.3023, 0.6046], ["Ga", "4c", 0, 0.8492, 0.25], ["Ga", "8f", 0, 0.1118, 0.0359]], "relaxed_in": "r²SCAN", "starting_structure": "a calculated one from the Alexandria database"}, "values": {"plasma_frequency_eV": 3.14, "rms_fermi_velocity_1e5_m_per_s": 4.36, "resistivity_times_mean_free_path_1e-16_ohm_m2": 23.1, "lowest_plasma_frequency_eV": 2.23, "highest_plasma_frequency_eV": 4.06, "resistivity_times_mean_free_path_along_best_axis_1e-16_ohm_m2": 13.8, "resistivity_times_mean_free_path_along_worst_axis_1e-16_ohm_m2": 47.3}, "ground_state": {"method": "r²SCAN", "program": "dft", "energy_above_hull_meV_per_atom": 20, "magnetic_order": "none"}, "notes_on_the_results": {"notes": ["The plasma frequency is 4.06 eV along a, 2.83 along b and 2.23 along c, with a root mean square of 3.14. On their own k-mesh, these sums have 0.42 states per eV and atom at the Fermi level.", "The resistivity times λ is 13.8 × 10⁻¹⁶ Ω m² along a, 27.4 along b and 47.3 along c, with a harmonic mean of 23.1."]}, "run_times": {"this_property": ["r²SCAN single point with band energies, 5 runs (16 atoms, 180 k-points): from 18 s (bands at 60 k-points) to 54 s (bands at 320 k-points) on 16 vCPUs (AMD EPYC), summing to 3.1 min.", "BoltzTraP2, band interpolation and Boltzmann transport, 3 runs (16 atoms, 9 bands): from 3 s (60 irreducible k-points) to 4 s (303 irreducible k-points) on 4 vCPUs (AMD EPYC), summing to 10 s.", "Together these used 51 vCPU-minutes."]}}